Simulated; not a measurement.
{"formula": "BaMg5In7", "space_group": "Imm2", "property": "optical response and colour of a metal", "method": {"name": "r²SCAN", "program": "dft", "known_error": "In our tests on 21 metals, its reflectance near 633 nm missed the measured one by 4 percentage points in the median, but by 19 to 28 in copper, TiN and AuAl₂, and in an earlier test by 38 in VN."}, "notes": ["The spectrum is that of independent particles, without local fields or spin–orbit coupling. The free electrons' damping isn't calculated, but taken as 0.1 eV. The transitions between bands are smeared by 0.1 eV, and their lifetimes, which would smooth peaks and dips, are left out.", "A reflectance is a flat surface's at normal incidence, and the colour is that of its mirror reflection in daylight. They and ε are means over polarisations. The film is free-standing and has that mean ε, and the sunlight is AM1.5G. The sphere is far smaller than the wavelength, and a value for a range is a mean over photon energy. The dip is the lowest clear local minimum from 390 to 750 nm, and its place is only rough.", "The lowest plasmon is taken as the first energy at which ε₁ rises through zero with an ε₂ under 2, or under 5 if that zero is sharp. The strongest peak of energy loss can lie far higher. Over 8 eV ε₁ often grazes zero, so the plasmon can be many eV wide, and another zero could have counted. Its energy hasn't been tested against measurement."], "values": {"unscreened_plasma_energy_of_free_electrons_eV": 4.92, "least_unscreened_plasma_energy_over_polarisations_eV": 4.69, "polarisation_of_plasmon_and_onset": "along a", "lowest_plasmon_eV": 10.93, "interband_onset_eV": null, "reflectance_percent": {"450 nm": 78, "550 nm": 75, "633 nm": 73, "650 nm": 72}, "permittivity_at_633_nm": {"ε1": -18, "ε2": 28}, "dip_in_reflectance": {"wavelength_nm": 670, "reflectance_percent": 72}, "interband_ε2": {"0.5 eV": 148, "0.75 eV": 92, "1 eV": 62, "1.25 eV": 39, "1.5 eV": 32, "2 eV": 27, "3 eV": 9.4, "5 eV": 1.8}, "plasmonic_quality_−ε1/ε2_at_633_nm": 0.65, "colour_CIELAB": {"L*": 89, "a*": -1, "b*": -2, "C*": 2}, "sunlight_absorbed_by_an_opaque_piece_percent": 23, "daylight_through_a_10_nm_film_percent": 14, "width_of_hyperbolic_range_eV": 0.0, "absorption_of_a_small_sphere_in_water_um2_per_um3": {"400 to 700 nm": 8.9, "700 to 1350 nm": 2.8}, "mean_interband_ε2_from_800_to_2500_nm": 68}, "structure": {"cell": {"a": 6.312, "b": 10.332, "c": 10.119}, "sites": [["Ba", "2a", 0, 0, 0], ["Mg", "2b", 0, 0.5, 0.2648], ["Mg", "8e", 0.2476, 0.2522, 0.747], ["In", "2a", 0, 0, 0.3523], ["In", "2a", 0, 0, 0.6513], ["In", "2b", 0, 0.5, 0.7244], ["In", "4d", 0, 0.2916, 0.4924], ["In", "4d", 0, 0.3484, 0.0013]], "relaxed_in": "r²SCAN", "starting_structure": "a calculated one from the Alexandria database"}, "ground_state": {"method": "r²SCAN", "program": "dft", "energy_above_hull_meV_per_atom": 38, "magnetic_order": "none"}, "notes_on_the_results": {"notes": ["The free electrons' plasma energy is 4.92 eV (5.3 along a, 4.7 along b and 4.7 along c). The plasmon is given for light polarised along a, where the crystal conducts best. With the transitions between bands, the lowest plasmon lies at 10.93 eV, where that polarisation's ε₁ rises through zero and ε₂, with the free electrons' part, is 0.19.", "For light polarised along a, the ε₂ of the transitions between bands is already over 1 at 0.3 eV, the lowest energy that is looked at, so no onset is given. A clear window, in which it stays under 1 just above the plasmon, is looked for only where the plasmon lies under 5 eV.", "The absorption of a small sphere of it in water has no strong, clear peak between 0.5 and 5 eV, but rises to 170 μm² per μm³ by 5 eV. The sphere's plasmon needs ε₁ near −3.5 and a small ε₂."]}, "run_times": {"this_property": ["r²SCAN single point with independent-particle optics (13 atoms, 180 k-points, 90-point k-mesh for the optics, 174 bands, k·p interpolation between the k-points): 2.4 min on 4 vCPUs (AMD EPYC)."]}}